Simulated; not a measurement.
{"formula": "Ag2Ni3Cl8", "space_group": "C2/m", "property": "effective masses", "method": {"name": "r²SCAN+U without spin–orbit coupling or phonons, as the bare bands' conductivity masses, averaged over each edge's carriers at 300 K", "program": "The DFT code and BoltzTraP2 26.3.1"}, "notes": ["A carrier's mass is the harmonic mean over directions.", "The distance to the next band is the least at one k-point, among the states within 0.1 eV of the edge.", "The moments are held in their order, which a real crystal may have lost at 300 K. Another order, even of nearly the same energy, can halve or double a heavy mass.", "Values are capped at 50 mₑ. A heavier mass is only rough, and the interpolation's noise can make it far too light.", "These masses can depend strongly on the U, and with the same U two codes differed by a quarter in one of our tests. Real carriers in such a crystal may hop as small polarons, which are left out.", "The remaining notes are on the crystal's structure and ground state.", "In our tests on five chlorides and bromides, the gap in r²SCAN with a U was up to 1.5 eV too narrow.", "r²SCAN+U can choose the wrong magnetic order, or give one to a crystal that really has none."], "caution": "Some of these results are doubtful; see the notes after them.", "structure": {"cell": {"a": 12.982, "b": 7.106, "c": 6.178, "beta": 102.82}, "sites": [["Ag", "4i", 0.2691, 0, 0.8589], ["Ni", "2a", 0, 0, 0], ["Ni", "4h", 0, 0.2516, 0.5], ["Cl", "4i", 0.1036, 0, 0.3789], ["Cl", "4i", 0.3914, 0, 0.5839], ["Cl", "8j", 0.1073, 0.2352, 0.8753]], "relaxed_in": "r²SCAN+U (U = 2.4 eV on Ni)", "starting_structure": "a calculated one from the Alexandria database"}, "values": {"electron_mass_mₑ": 4.4, "electron_masses_by_direction_mₑ": {"along c": 2.8, "along b": 3.2, "normal to the bc plane": "over 50"}, "electron_density_of_states_mass_mₑ": 5.6, "effective_density_of_conduction_states_at_300_K_per_cm3": 3.3e+20, "distance_to_the_next_conduction_band_of_its_spin_eV": 0.04, "hole_mass_mₑ": 2.7, "hole_masses_by_direction_mₑ": {"along b": 1.4, "along a": 2.8, "normal to the ab plane": 43}, "hole_density_of_states_mass_mₑ": 3.8, "effective_density_of_valence_states_at_300_K_per_cm3": 1.8e+20, "distance_to_the_next_valence_band_of_its_spin_eV": 0.02}, "ground_state": {"method": "r²SCAN+U", "program": "dft", "energy_above_hull_meV_per_atom": 26, "magnetic_order": "antiferromagnetic"}, "notes_on_the_results": {"notes": ["Electrons: 2.75 mₑ along c, 3.24 along b and 110 normal to the bc plane, with a harmonic mean of 4.40. Their density-of-states mass, with all bands and valleys, is 5.56 mₑ. At the edge's own wavevector, the next band of its spin lies 0.15 eV higher. Among the states within 0.1 eV of the edge, that vertical distance falls to about 0.04 eV.", "The magnetic cell is twice as large as the crystal's primitive cell. That folds the bands, so the next band can be the same one, brought from another wavevector."], "on_the_method": {"known_error": "We have no test on magnets or on bands as narrow as its electrons', whose masses depend strongly on the functional and the U, and whose real carriers often hop as small polarons."}}, "run_times": {"this_property": ["r²SCAN+U single point with band energies, 8 runs (26 atoms, 72 k-points, spin-polarised): from 56 s (bands at 38 k-points) to 4.6 min (bands at 160 k-points) on 16 vCPUs (Intel Xeon), summing to 18 min.", "BoltzTraP2, band interpolation and Boltzmann transport (26 atoms, 22 bands, 519 irreducible k-points): 10 s on 4 vCPUs (AMD EPYC).", "Together these used 4.9 vCPU-hours."]}}